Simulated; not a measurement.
{"formula": "CaCu2O2", "space_group": "I4_1/amd", "property": "electric field gradients and quadrupole couplings", "method": {"name": "r²SCAN", "program": "dft", "known_error": "In our tests on 74 crystals, 83 quadrupole couplings of various elements lay typically 10% from the measured ones, and within 25% four times in five, though small ones can be far off."}, "notes": ["The gradients are for atoms at rest. Vzz is the tensor's principal value of largest size. A coupling is the size of eQVzz/h, for the isotope's tabulated quadrupole moment Q (Stone, IAEA, INDC(NDS)-0833, 2021).", "The remaining notes are on the crystal's structure and ground state.", "r²SCAN binds monovalent Cu in oxides too weakly against divalent Cu and the metal, by about 0.1 eV for each Cu atom in our test against measurement. So it makes Cu₂O unstable against CuO and Cu, though the real one is stable.", "r²SCAN puts Cu's and Ag's filled d levels too high, so such a compound's gap is typically 0.8 to 1.5 eV too narrow, and can close."], "values": {"sites": {"Ca": {"Vzz_1e21_V_per_m2": -5.76, "asymmetry": 0.0, "isotope": "43Ca", "quadrupole_coupling_size_MHz": 5.68, "highest_NQR_line_MHz": 1.22}, "Cu": {"Vzz_1e21_V_per_m2": -9.54, "asymmetry": 0.47, "Vzz_axis": "towards a neighbouring O", "isotope": "63Cu", "quadrupole_coupling_size_MHz": 50.7, "highest_NQR_line_MHz": 26.3}, "O": {"Vzz_1e21_V_per_m2": -2.86, "asymmetry": 0.2, "isotope": "17O", "quadrupole_coupling_size_MHz": 1.77, "highest_NQR_line_MHz": 0.527}}}, "structure": {"origin_choice": 2, "cell": {"a": 5.247, "c": 9.484}, "sites": [["Ca", "4a", 0, 0.75, 0.125], ["Cu", "8d", 0, 0, 0.5], ["O", "8e", 0, 0.25, 0.1141]], "relaxed_in": "r²SCAN", "starting_structure": "a calculated one from the Materials Project"}, "ground_state": {"method": "r²SCAN", "program": "dft", "energy_above_hull_meV_per_atom": 71, "magnetic_order": "none"}, "notes_on_the_results": {"notes": ["By Löwdin's projections, Cu's d orbitals hold 9.65 electrons, and dxy + dx²−y² − (dxz + dyz)/2 − dz² is +0.28, with z along the axis of Vzz. These counts move charge from anions to cations, so they compare only between sites with like neighbours, and to about 0.03 electron. A positive imbalance makes Vzz more positive, but uneven p orbitals, which aren't counted, often outweigh it."]}, "run_times": {"this_property": ["r²SCAN single point with electric field gradients (10 atoms, 288 k-points): 8 s on 4 vCPUs (AMD EPYC).", "r²SCAN single point (10 atoms, 288 k-points): 6 s on 4 vCPUs (AMD EPYC).", "Together these used 56 vCPU-seconds."]}}